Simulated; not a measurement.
{"formula": "Ba4TiSb4", "space_group": "P4_2/nmc", "property": "point defect", "of": {"defect": "Ta on Ti's site"}, "method": {"name": "r²SCAN+rVV10 supercell at one k-point, searched from several starting structures in PBEsol, corrected for its size, and set against HSE06's band edges", "program": "VASP 6.6.1, with our DFT code for the band edges and the permittivity, our DFT code for the search for higher spins, and pydefect 0.10.1 for the correction"}, "notes": ["Charges from +1 to −1 were calculated, in a supercell of 54 atoms whose images lie 10.0 Å apart. There, at one mean-value k-point, away from Γ, VASP relaxed nine defect structures with PBEsol, and then, with r²SCAN+rVV10, the best at each charge that the defect held. A relaxation stops, often at its first step in the second functional, once it is predicted to gain under 4 meV more in the first or 8 meV in the second, and that gain is counted. One that runs out of steps may have up to 50 meV left. The size correction (after Kumagai and Oba) uses a static permittivity of 16.5 to 17.0 by axis.", "Only the nearest neighbours are listed, so longer bonds may be left out.", "Spin–orbit coupling is left out, though it is strong in the 5d shell of Ta, so any level or spin that involves that shell is less sure.", "The remaining notes are on the crystal's structure and ground state.", "Without spin–orbit coupling, a narrow gap in r²SCAN+rVV10 of a compound of Sb, Te, Hg or Tl can be too wide as well as too narrow.", "With spin–orbit coupling a gap in r²SCAN+rVV10 is usually too narrow, so it needn't be nearer the real one than the gap without."], "caution": "Some of these results are doubtful; see the notes after them.", "values": {"host_band_gap_eV": 1.09, "stable_charges": [1, 0], "further_charges_may_be_stable": true, "transition_levels": [{"charges": "+1/0", "above_valence_band_eV": null, "below_conduction_band_eV": null}], "formation_energy_with_fermi_level_at_valence_band_top_eV": {"+1": 0.26, "0": null}, "formation_energy_with_fermi_level_in_mid_gap_eV": 0.81, "growth_for_these_energies": {"favours_the_defect": "most", "chemical_potentials_from_elements_at_0_K_eV": {"Ta": -0.08, "Ti": -0.66}, "in_equilibrium_with": ["the phases into which the crystal would decompose, in its place", "solid Ti₁₀Sb₇ (structure by analogy)", "solid TiSb from the Materials Project", "solid Ta₃Sb from the Materials Project"]}, "unpaired_electrons": {"+1": 0, "0": 1}}, "structure": {"origin_choice": 2, "cell": {"a": 9.975, "c": 7.267}, "sites": [["Ba", "8g", 0.25, 0.0228, 0.5653], ["Ti", "2a", 0.75, 0.25, 0.75], ["Sb", "8g", 0.25, 0.5249, 0.0484]], "relaxed_in": "r²SCAN+rVV10", "starting_structure": "a calculated one from the Alexandria database"}, "ground_state": {"method": "r²SCAN+rVV10", "program": "our DFT code", "energy_above_hull_meV_per_atom": 17, "magnetic_order": "none"}, "notes_on_the_results": {"notes": ["Aligned by the mean electrostatic potential, HSE06's valence-band top lies 0.16 eV below r²SCAN+rVV10's, and its conduction-band bottom 0.13 eV above r²SCAN+rVV10's, whose gap is 0.79 eV with the supercell's settings. These values leave out spin–orbit coupling, which narrows the ground state's gap by 0.15 eV. Unless it is said below, a deep level stays put while those edges move, so its depth changes by that edge's shift.", "It isn't known whether the defect can turn negative.", "At a charge of +1, it has 4 Sb at 2.67 Å, where Ti had 4 Sb at 2.68 Å. At a charge of 0 the defect has the localised electron. 27% of its orbital is on one Ta, with 22% in all on two Ti and 13% in all on two Ba, up to 7.9 Å away. The Ta's 4 bonds to Sb, of 2.67 Å, lengthen by 0.01 Å. Farther out, two Ba at 3.63 Å move most, by 0.13 Å.", "These energies put the crystal 17 meV per atom above its competing phases of other formulas, which is within the functional's error, so it is taken as level with them, which narrows the chemical potentials' range or fixes them.", "Where a closed shell's last filled and first empty orbitals lay close in energy and were at least partly localised, our DFT code relaxed it in r²SCAN+rVV10 both without spin and as a triplet. For the charge of −1, where they lay 0.02 eV apart, the triplet puts an electron into the conduction band, and so isn't counted as a state of the defect; its total energy is 0.08 eV lower than the closed shell's. With the true, wider gap the defect might hold such a triplet, so the spin at −1 is unsure in r²SCAN+rVV10. No state with opposed spins and no net moment was sought.", "For the charge of −1 the higher spin is passed over only for how its spread carriers are counted. With the true, wider gap the defect might hold them otherwise than in r²SCAN+rVV10, and that spin might then be the lower. So the energy at a charge of −1 turns on that, and isn't settled.", "Where Ta has a partly filled d or f shell, its levels are less sure, since r²SCAN misplaces such a shell. At a charge of −1 the extra electrons spread widely from each of the search's usual starting structures that settled in PBEsol, whose conduction band lies too low. So three distorted starting structures were relaxed again at a k-point where that band lies 0.11 eV higher. None gave a settled structure with those electrons localised in the gap. A DX centre isn't ruled out.", "This method gives each carrier all of its band edge's move from r²SCAN to HSE06, or none of it, though a carrier may really take a part. Carriers in a wide orbital are given all of it, which raises the calculated state by 0.3 eV at a charge of −1, and may be too much. So the energy at a charge of −1 turns on that, and isn't settled.", "These further numbers aren't settled. The distortion that traps the electron costs 0.21 eV, so that its light would peak at 0.81 eV.", "At a charge of 0 the electron is loosely trapped. In our tests such ones came out up to 1.1 eV deeper than in HSE06, so that charge's energy and levels aren't settled.", "These numbers aren't settled, and are only for information. With the Fermi level at the valence-band top, the formation energy came out at 1.28 eV at a charge of 0 and 2.64 eV at −1. A localised carrier's energy is from an orbital of the distorted cell without it, and moves with its band edge from r²SCAN to HSE06. Counted from the valence-band top, the runs put the level (+1/0) at 1.02 eV.", "The remaining notes are on the crystal's structure and ground state.", "Another structure of this formula, one built by analogy with a form of Ba₄TiAs₄, in space group P-43n, lies 17 meV per atom below the crystal."], "on_the_method": {"known_error": "Twenty donors' levels were 0.15 eV from measured ones on average, but the seven deeper than 0.1 eV were 0.4 off and the worst 1.4; formation energies were 0.5 eV off for Schottky and Frenkel pairs, nearly all in halides, and a like calculation of neutral oxygen vacancies was 0.8 eV off."}}, "run_times": {"this_property": ["Our DFT code, r²SCAN single point, 2 runs (18 atoms): 16 s (16 k-points) and 27 s (54 k-points) on 4 vCPUs (AMD EPYC).", "Our DFT code, r²SCAN single point with band energies, 3 runs (18 atoms, 54 k-points): from 12 s (bands at 9 k-points) to 19 s (bands at 38 k-points) on 16 vCPUs (AMD EPYC), summing to 43 s.", "Our DFT code, HSE06 single point with band energies (18 atoms, 36 k-points, bands at 5 k-points): 5.9 min on 32 vCPUs (Intel Xeon).", "Our DFT code, r²SCAN single point with band energies (18 atoms, 36 k-points, bands at 4 k-points): 32 s on 4 vCPUs (Intel Xeon).", "Our DFT code, r²SCAN DFPT Γ-point phonons, permittivity and Born charges with their ground state (18 atoms, 54 k-points, further k-points of its own for the field's response): 1.8 min on 16 vCPUs (AMD EPYC).", "pydefect, finite-size charge corrections, 13 runs: 2 to 4 s each on 4 vCPUs, summing to 34 s.", "Our DFT code, r²SCAN+rVV10 relaxation of a supercell's atoms, to compare its spins, 2 runs (54 atoms, 1 k-point, 2 steps): 75 s and 5.5 min (spin-polarised) on 4 vCPUs (Intel Xeon).", "Its runs, timed or not, include those on the perfect crystal, and any on an element, but not those behind its hull of competing phases."]}}